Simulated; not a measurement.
{"formula": "Be2TeSe", "space_group": "I-42d", "property": "Seebeck coefficient against doping and temperature", "of": {"carriers": "holes"}, "method": {"name": "Boltzmann equation at a constant relaxation time, on r²SCAN's bands with spin–orbit coupling", "program": "The DFT code and BoltzTraP2 26.3.1"}, "notes": ["BoltzTraP2 interpolated the bands from 222 k-points that symmetry leaves distinct, and misses further points near the edges by about 1 meV.", "Each mass is that of one parabolic band with as many holes and the same conductivity or Seebeck coefficient.", "The values without an axis are for grains of all orientations side by side.", "While one sign of carrier conducts, the coefficient depends on how the relaxation time changes with energy, and not on its length. The second set of values has scattering in proportion to the density of states, which in doped crystals missed measurements by more, nearly always falling short, and sometimes had the wrong sign.", "The highest power factor is sought among the dopings of 10¹⁷ to 10²¹ per cm³ that give the coefficient the carriers' own sign, and leave the Fermi level within 0.5 eV of the gap.", "Doping only moves the Fermi level in the static crystal's bands, which is crude at 10²¹ per cm³. Phonon drag and polarons are left out, and whether the crystal can be so doped or so heated isn't calculated.", "The remaining notes are on the crystal's structure and ground state.", "The gap in r²SCAN is typically 20 to 30% too narrow, by our tests.", "With spin–orbit coupling a gap in r²SCAN is usually too narrow, so it needn't be nearer the real one than the gap without."], "caution": "Some of these results are doubtful; see the notes after them.", "structure": {"cell": {"a": 5.412, "c": 10.811}, "sites": [["Be", "8d", 0.2779, 0.25, 0.125], ["Te", "4a", 0, 0, 0], ["Se", "4b", 0, 0, 0.5]], "relaxed_in": "r²SCAN", "starting_structure": "a calculated one from the Alexandria database"}, "values": {"net_doping_per_cm3": [1e+18, 1e+19, 1e+20, 1e+21], "seebeck_coefficient_microvolt_per_K": {"300 K": [456, 269, 119, 38], "600 K": [577, 381, 199, 74], "900 K": [644, 447, 257, 108]}, "seebeck_coefficient_with_scattering_by_density_of_states_microvolt_per_K": {"300 K": [351, 175, 67, 14], "600 K": [482, 289, 127, 30], "900 K": [554, 358, 176, 49]}, "seebeck_coefficient_by_axis_microvolt_per_K": {"a": {"300 K": [462, 274, 120, 37], "600 K": [578, 382, 199, 73], "900 K": [644, 446, 256, 105]}, "c": {"300 K": [445, 260, 117, 39], "600 K": [573, 378, 200, 77], "900 K": [645, 448, 259, 112]}}, "conductivity_over_relaxation_time_1e18_per_ohm_m_s": {"300 K": [0.049, 0.48, 4.6, 38], "600 K": [0.045, 0.45, 4.4, 37], "900 K": [0.042, 0.42, 4.1, 36]}, "conductivity_over_relaxation_time_by_axis_1e18_per_ohm_m_s": {"a": {"300 K": [0.046, 0.46, 4.6, 37], "600 K": [0.044, 0.44, 4.3, 36], "900 K": [0.042, 0.41, 4.1, 35]}, "c": {"300 K": [0.054, 0.52, 4.7, 40], "600 K": [0.047, 0.47, 4.5, 39], "900 K": [0.044, 0.44, 4.3, 38]}}, "fermi_level_below_the_valence_band_top_eV": {"300 K": [-0.06, 0.0, 0.1, 0.34], "600 K": [-0.2, -0.07, 0.07, 0.33], "900 K": [-0.36, -0.18, 0.02, 0.31]}, "conductivity_mass_in_electron_masses": {"300 K": [0.58, 0.59, 0.61, 0.74], "600 K": [0.62, 0.63, 0.64, 0.76], "900 K": [0.67, 0.67, 0.68, 0.78]}, "seebeck_mass_in_electron_masses": {"300 K": [0.75, 0.79, 0.96, 1.3], "600 K": [0.95, 0.96, 1.0, 1.3], "900 K": [1.1, 1.1, 1.1, 1.3]}, "highest_power_factor_over_relaxation_time_1e10_W_per_m_K2_s": {"300 K": 6.5, "600 K": 21, "900 K": 42}, "doping_at_that_power_factor_per_cm3": {"300 K": 1e+20, "600 K": 5e+20, "900 K": 9e+20}, "seebeck_coefficient_at_that_power_factor_microvolt_per_K": {"300 K": 106, "600 K": 103, "900 K": 113}, "gap_of_these_bands_eV": 2.43}, "ground_state": {"method": "r²SCAN", "program": "dft", "energy_above_hull_meV_per_atom": 28, "magnetic_order": "none"}, "notes_on_the_results": {"notes": ["The bands have a gap of 2.43 eV, against a gap of 2.62 eV without spin–orbit coupling.", "Within 0.3 eV of their top, the valence bands have maxima at Γ (one valley) and at Γ (one valley, 0.06 eV lower)."], "on_the_method": {"known_error": "In our only tests with gaps over 1 eV in r²SCAN, on three oxides and TiCoSb, whose gaps reach 2.2 eV, it fell short of all 14 measured coefficients, typically by a third."}}, "run_times": {"this_property": ["r²SCAN+SOC single point with band energies, 3 runs (8 atoms, 75 k-points): from 12 s (bands at 30 k-points) to 24 s (bands at 108 k-points) on 16 vCPUs (AMD EPYC), summing to 58 s.", "r²SCAN+SOC single point with band energies (8 atoms, 75 k-points, bands at 6 k-points): 19 s on 4 vCPUs (AMD EPYC).", "BoltzTraP2, band interpolation and Boltzmann transport (8 atoms, 18 bands, 222 irreducible k-points): 13 s on 4 vCPUs (Intel Xeon).", "BoltzTraP2, band interpolation and search for valleys (8 atoms, 18 bands, 222 irreducible k-points): 12 s on 4 vCPUs (Intel Xeon).", "Together these used 18 vCPU-minutes."]}}